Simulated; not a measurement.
{"formula": "Li2MnF6", "space_group": "P-3m1", "property": "band gap", "method": {"name": "HSE06, without phonons or spin–orbit coupling", "program": "dft", "known_error": "In our tests on 44 magnetic insulators of 3d metals, HSE06 missed the measured gap, mostly an edge of absorption, by 0.7 eV on average, and was usually too wide."}, "notes": ["Excitations within a partly filled d shell can absorb light far below this gap.", "The remaining notes are on the crystal's structure and ground state.", "r²SCAN+U can choose the wrong magnetic order, or give one to a crystal that really has none."], "caution": "The crystal's structure or ground state is in some doubt; see the notes after the results.", "values": {"band_gap_eV": 5.13, "gap_type": "direct", "valence_top_at": "A", "conduction_bottom_at": "A", "least_direct_gap_eV": 5.13, "sizes_of_the_largest_moments_within_atomic_spheres_μB": {"Mn": 2.55}}, "structure": {"cell": {"a": 8.462, "c": 4.376}, "sites": [["Li", "6g", 0.3429, 0, 0], ["Mn", "1a", 0, 0, 0], ["Mn", "2d", "1/3", "2/3", 0.492], ["F", "6i", 0.105, 0.895, 0.2182], ["F", "6i", 0.232, 0.768, 0.7281], ["F", "6i", 0.4354, 0.5646, 0.2517]], "relaxed_in": "r²SCAN+U (U = 1.7 eV on Mn)", "starting_structure": "a calculated one from the Materials Project"}, "ground_state": {"method": "r²SCAN+U", "program": "dft", "energy_above_hull_meV_per_atom": 32, "band_gap_eV": 3.49, "magnetic_order": "ferromagnetic", "kind_of_order_is_decided_in_this_method": false}, "notes_on_the_results": {"notes": ["Both edges belong to the majority spin.", "The remaining notes are on the crystal's structure and ground state.", "The crystal lies 32 meV per atom above another structure of this formula, one from the Materials Project in space group P4_2/mnm.", "The magnetic order is undecided, since the lowest states are too close to rank with confidence.", "The gap depends on the order: in r²SCAN+U and on the same k-points, another state, with opposed spins and no net moment, has a gap that is 0.21 eV wider."]}, "run_times": {"this_property": ["HSE06 single point with band energies (27 atoms, 36 k-points, bands at 3 k-points, spin-polarised): 66 s on 16 vCPUs (AMD EPYC)."]}}